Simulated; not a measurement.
{"formula": "Y3ScO6", "space_group": "Ia-3", "property": "pair of antisites", "of": {"defect": "Sc and Y on each other's sites", "charge": 0}, "method": {"name": "r²SCAN supercell, relaxed in a fixed cell", "program": "dft", "known_error": "It wasn't checked against measurement; in seven tests a larger cell changed it by up to 0.34 eV, and may change it by more where the two atoms aren't neighbours or leave their sites."}, "notes": ["Two nearby atoms of unlike elements, from among Sc and Y, were exchanged in a supercell of 80 atoms that repeats every 10.4 Å, and all atoms were relaxed in the fixed cell.", "Only the neutral defect was calculated, though in a crystal with a gap a charged one may cost less.", "The remaining notes are on the crystal's structure and ground state.", "The gap in r²SCAN is typically 20 to 30% too narrow, by our tests."], "caution": "The crystal's structure or ground state is in some doubt; see the notes after the results.", "structure": {"cell": {"a": 10.421}, "sites": [["Y", "24d", 0.2856, 0, 0.25], ["Sc", "8a", 0, 0, 0], ["O", "48e", 0.0921, 0.1357, 0.6277]], "relaxed_in": "r²SCAN", "starting_structure": "an ordered model of a disordered alloy, made by putting other elements into a structure from the Materials Project or the Crystallography Open Database and relaxing it with the learned potential PET-OMat"}, "values": {"energy_to_exchange_two_nearby_atoms_eV": -0.05}, "ground_state": {"method": "r²SCAN", "program": "dft", "energy_above_hull_meV_per_atom": 29, "magnetic_order": "none"}, "notes_on_the_results": {"notes": ["The pair is Sc–Y (3.43 Å), whose exchange takes −0.05 eV. Since that is below zero, the crystal is lower with some atoms exchanged than in this order.", "The mean distance to the atoms that were nearest to each site goes from 2.17 to 2.28 Å with Y on Sc's site (6 O) and from 2.27 to 2.17 Å with Sc on Y's site (6 O).", "The crystal's gap in r²SCAN is 4.33 eV, and the swap leaves no level deep in it, and no free electrons or holes.", "A learned potential (PET-OMat) gave DFT its first guess, and found no other low minimum by pushing the atoms around this pair, leaving aside any in which it goes back.", "The remaining notes are on the crystal's structure and ground state.", "The crystal lies 29 meV per atom above another structure of this formula, one built by analogy with a form of Ho₃ScO₆, in space group R-3."]}, "run_times": {"this_property": ["The learned potential PET-OMat, relaxations of a supercell with an antisite pair (80 atoms, 1 defect position): 25 s on 16 vCPUs (Intel Xeon).", "r²SCAN relaxation in a fixed cell, 2 runs (80 atoms, 4 k-points, 4 steps): 20 to 21 s each on 16 vCPUs (AMD EPYC).", "r²SCAN single point, 3 runs (80 atoms): from 28 s (4 k-points, spin-polarised) to 76 s (3×3×3 k-mesh) on 16 vCPUs (AMD EPYC), summing to 2.2 min.", "r²SCAN single point, 2 runs (40 atoms): 12 s (2×2×2 k-mesh) and 25 s (54 k-points) on 4 vCPUs (AMD EPYC).", "Together these used 56 vCPU-minutes.", "Its runs, timed or not, include those on the perfect crystal."]}}